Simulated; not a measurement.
{"formula": "Rb2TlCo2F7", "space_group": "Imm2", "property": "refractive index and optical absorption", "method": {"name": "r²SCAN+U by independent particles, moved to HSE06's gap, without excitons, local fields, phonons or spin–orbit coupling", "program": "dft", "known_error": "We have no test on magnets, and in our tests on 54 other crystals with direct gaps over 1.2 eV, it missed the refractive index measured below the gap by 3% on average."}, "notes": ["In a magnet one shift for all transitions is crude, and those within an ion's own shell, which colour many such crystals, are missing. If p, d or f levels of Tl form a band edge, spin–orbit coupling mixes them, which can brighten a weak or forbidden transition, though not one that parity forbids, and can shrink the spread between polarisations.", "The onsets share the error of HSE06's gap. In our tests on 44 magnetic insulators of 3d metals, HSE06 missed the measured gap, mostly an edge of absorption, by 0.7 eV on average, and was usually too wide.", "The remaining notes are on the crystal's structure and ground state.", "In our tests on five chlorides and bromides, the gap in r²SCAN with a U was up to 1.5 eV too narrow. We have tested no fluoride, whose gap may be several eV too narrow.", "r²SCAN+U can choose the wrong magnetic order, or give one to a crystal that really has none.", "With a U, an order of the d orbitals can distort a crystal far more than it really does."], "values": {"refractive_index_at_long_wavelengths": 1.61, "electronic_permittivity": 2.6, "refractive_index_at_589_nm": 1.63, "birefringence_at_long_wavelengths": 0.003, "birefringence_at_589_nm": 0.004, "abbe_number": 52, "onset_of_direct_absorption_at_1_per_μm_eV": 5.98, "onset_above_band_gap_eV": 0.88, "onset_of_direct_absorption_at_10_per_μm_eV": 6.33, "direct_absorption_at_589_nm_per_μm": 0, "efficiency_of_an_ideal_solar_cell_0.5_μm_thick_by_direct_absorption_percent": 0.0}, "structure": {"cell": {"a": 4.136, "b": 21.992, "c": 4.137}, "sites": [["Rb", "4d", 0, 0.1851, 0], ["Tl", "2a", 0, 0, 0.0062], ["Co", "4d", 0, 0.4059, 0.0018], ["F", "2b", 0, 0.5, 0.997], ["F", "4d", 0, 0.0945, 0.5008], ["F", "4d", 0, 0.3137, 0.004], ["F", "4d", 0, 0.4054, 0.5016]], "relaxed_in": "r²SCAN+U (U = 2.3 eV on Co)", "starting_structure": "a calculated one from the Alexandria database"}, "ground_state": {"method": "r²SCAN+U", "program": "dft", "energy_above_hull_meV_per_atom": 18, "magnetic_order": "antiferromagnetic"}, "notes_on_the_results": {"notes": ["Every transition is moved up by 1.16 eV, which makes the least direct gap 5.12 eV, as in HSE06. That is also its band gap, to within 0.02 eV.", "The transition across r²SCAN+U's least direct gap is forbidden or nearly so: its Kane energy 2|p|²/m is under 0.01 eV. No transition at that point up to 3.0 eV higher has a mean Kane energy of 1 eV.", "Direct absorption that is under 1 per μm, but can still matter in a thick piece, begins at the least direct gap of 5.12 eV.", "Some polarisation reaches 1 per μm at 5.67 eV, and at 6.09 eV all of them do, a spread of 0.42 eV. By axis, it is first reached at 5.68 eV along a, 6.09 eV along b and 5.67 eV along c. In between, the strongest absorption falls back to 1.1 per μm, at 6.08 eV.", "Up to 12 eV, the mean ε₂, smoothed by 0.1 eV, has peaks of 2.6 at 8.0 eV and 1.6 at 11.0 eV.", "The remaining notes are on the crystal's structure and ground state.", "The crystal's structure is within 0.1 Å of space group I4/mmm.", "The crystal's relaxation began in space group I4/mmm with 12 atoms in the primitive cell, and didn't keep that symmetry."]}, "run_times": {"this_property": ["HSE06 single point with band energies (24 atoms, 16 k-points, bands at 5 k-points, spin-polarised): 3.2 min on 16 vCPUs (Intel Xeon).", "r²SCAN+U single point with independent-particle optics (24 atoms, 112 k-points, 212 bands, k·p interpolation between the k-points, spin-polarised): 9.7 min on 16 vCPUs (Intel Xeon).", "r²SCAN+U single point with independent-particle optics (24 atoms, 112 k-points, 1 k-point for the optics, 64 empty bands, spin-polarised): 5.8 min on 16 vCPUs (Intel Xeon).", "Together these used 5.0 vCPU-hours."]}}